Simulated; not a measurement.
{"formula": "AuGa2", "space_group": "Fm-3m", "property": "orbital make-up of the electronic states", "method": {"name": "r²SCAN, with Löwdin's projections of the states", "program": "our DFT code", "known_error": "In our tests on 61 crystals, our DFT code and VASP agreed within 0.05 eV on a centre and 1 point on a share nine times in ten, but another choice of orbitals often changes a share by 10 to 60% of itself, and typically moves a centre by 0.1 eV, or by 0.3 for an early metal's d and 0.7 for a metal's p."}, "notes": ["Our DFT code projects the states on free atoms' orbitals, made orthogonal by Löwdin's method, and our own script averages over energy, so counts and shares are approximate.", "A shell's centre is the mean energy of the middle 80% of its filled states, over all its element's atoms, and its marks are the means around their 10% and 90% points. Its count includes its share of the bonds, so a formally empty shell has one too.", "Energies are from the Fermi level, and states are counted down to −12 eV, or −17 for Ga 4s and Ga 4p. A shell may have gaps between its marks, so its centre is a mean and needn't be a level. Weight in a distant band can pull a mark far out, and the centre too.", "Densities of states are of both spins, and are converged to about 5%, except beside narrow peaks and in dips. Those at the Fermi level are averaged over about 0.1 eV, so beside a steep edge they take in its tail.", "The rest of the states lies in shells that aren't named, such as most elements' outer s, or in no orbital, as between the atoms. Most metals' empty p shells aren't projected on, so their neighbours' counts and shares take in part of that weight.", "These states are calculated without spin–orbit coupling, which would split Au 5d."], "structure": {"cell": {"a": 6.099}, "sites": [["Au", "4a", 0, 0, 0], ["Ga", "8c", 0.25, 0.25, 0.25]], "relaxed_in": "r²SCAN", "starting_structure": "a measured one from the Crystallography Open Database"}, "values": {"filled_shells": {"Au 5d": {"electrons_per_atom": 9.4, "centre_eV": -5.79, "lower_mark_eV": -7.1, "upper_mark_eV": -4.4}, "Ga 4s": {"electrons_per_atom": 1.2, "centre_eV": -6.32, "lower_mark_eV": -9.8, "upper_mark_eV": -1.3}, "Ga 4p": {"electrons_per_atom": 2.0, "centre_eV": -4.0, "lower_mark_eV": -8.6, "upper_mark_eV": -0.7}}, "states_at_the_fermi_level_per_eV_per_atom": 0.28, "mean_states_per_eV_per_atom_in_ranges_from_the_fermi_level": {"−1.5 to 0 eV": 0.33, "−0.3 to 0 eV": 0.27, "0 to 0.3 eV": 0.29, "0 to 1.5 eV": 0.28}, "shares_at_the_fermi_level_percent": {"Ga 4p": 65, "Ga 4s": 18, "Au 5d": 9, "the rest": 8}, "states_at_the_fermi_level_per_eV_per_atom_of_its_element": {"Au 5d": 0.073, "Ga 4s": 0.074, "Ga 4p": 0.28}}, "ground_state": {"method": "r²SCAN", "program": "our DFT code", "energy_above_hull_meV_per_atom": 0, "magnetic_order": "none"}, "notes_on_the_results": {"notes": ["Within 1.5 eV of the Fermi level the density of states, per eV and atom and averaged over about 0.1 eV, is highest (0.38) at the lower end of that range. Within 1.5 eV of the Fermi level it is lowest (0.25) at +1.20 eV."]}, "run_times": {"this_property": ["Our DFT code, r²SCAN single point with density of states (3 atoms, 10×10×10 k-mesh, 19×19×19 k-mesh for the density of states): 4 s on 4 vCPUs (AMD EPYC)."]}}